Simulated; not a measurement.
{"formula": "MnIr2Zn", "space_group": "Fm-3m", "property": "magnetocrystalline anisotropy and orbital moments", "method": {"name": "r²SCAN with spin–orbit coupling, in the projected form, by second variation, summed by tetrahedra", "program": "dft", "known_error": "On 20 ferromagnetic metals in our tests, given their measured structures and orders, it had the measured easy direction for 16 and the anisotropy constant within a factor of two for 10, but another order can reverse its sign. r²SCAN has no unique form for spins that can tilt. On 60 random magnets with small cells, in the DFT code but with smearing, older PAW data and coarser k-meshes, the spin–orbit part in its multicollinear form, which we trust less, differed from the projected form's by a median of 21%, and had the other sign for 6. In the projected form, second variation came within 10% of self-consistent runs for 56 of the 58 of those that had both."}, "notes": ["In the calculated order, spins are opposed in half of the Mn–Mn pairs at 4.25 Å and in all at 6.01 Å. The real crystal's pattern can be another.", "With so heavy an element, second variation can be a third off a self-consistent result.", "The anisotropy is for 0 K, and includes the dipolar energy. We haven't tested the orbital moments against measurements.", "The remaining notes are on the crystal's structure and ground state.", "r²SCAN can give a metal moments that are too large, or that the real one lacks, and can choose the wrong order."], "structure": {"cell": {"a": 6.011}, "sites": [["Mn", "4a", 0, 0, 0], ["Ir", "8c", 0.25, 0.25, 0.25], ["Zn", "4b", 0.5, 0.5, 0.5]], "relaxed_in": "r²SCAN", "starting_structure": "a calculated one from the Materials Project"}, "values": {"anisotropy_constant_MJ_per_m3": 22.5, "anisotropy_energy_meV_per_magnetic_atom": 7.6, "easy_axis": "[1 1 −1]", "direction_is_clear_of_the_k_point_error": true, "orbital_moments_μB": {"spins along [1 1 −1]": {"Mn": 0.084, "Ir": -0.033}, "spins along [1 −1 0]": {"Mn": 0.09, "Ir": -0.002}}}, "ground_state": {"method": "r²SCAN", "program": "dft", "energy_above_hull_meV_per_atom": 15, "magnetic_order": "antiferromagnetic"}, "notes_on_the_results": {"notes": ["Spin–orbit coupling is added to the collinear state by second variation. In r²SCAN the spin moments within atomic spheres are Mn ±3.49, Ir ±0.13 μB.", "The easy axis is [1 1 −1]. Spins at right angles to it, along [1 −1 0], cost 7.63 meV per magnetic atom more, so K = 22.50 MJ/m³, to within about 0.94 from the k-points and how they are summed. The order has less symmetry than the crystal, and this is for the domain whose spins are reversed by the shortest step along [110] and kept by that along [011].", "In meV per magnetic atom, the energy along [1 −1 0] less that along [1 1 −1] is made of +7.39 from spin–orbit coupling in second variation with smearing, +0.32 from removing the smearing and −0.08 from the dipolar fields between the atoms (without a sample's shape). Half the change in each element's spin–orbit energy is Mn +0.24, Ir +5.55, Zn −0.03. That splits what two elements cause together equally between them, and would add up to the first part if second order were exact.", "Orbital moments are means over a site's atoms, projected on orthogonalised (Löwdin) atomic orbitals, in second variation, and positive where parallel to the atom's spin.", "The dipolar part is summed over the spin density of the run without spin–orbit coupling. It leaves out each atom's field on itself, taking an atom to be all the points that lie nearest to it.", "In its projected form, r²SCAN sees the spin density only along the direction that is being tested, so a tilt of the spins away from that direction has no exchange field.", "The finest k-mesh has 3,136 points. The directions' energies are summed on it by tetrahedra, which have no smearing but converge more slowly with the k-mesh. The density, the spin and orbital moments and the elements' shares have a Gaussian smearing of 0.1 eV. The PAW data and the cutoff, of 627 eV, are the defaults of the DFT code."]}, "run_times": {"this_property": ["r²SCAN single point (8 atoms, 392 k-points, spin-polarised): 12 s on 4 vCPUs (Intel Xeon).", "NumPy and SciPy, dipolar sum over the spin density: 4 s on 4 vCPUs (Intel Xeon).", "r²SCAN single point with force-theorem magnetic anisotropy, continued from the converged state, 2 runs (8 atoms, 392 k-points, spin-polarised): 60 s and 2.8 min (3,136-point k-mesh for the non-self-consistent bands) on 4 vCPUs (Intel Xeon).", "Together these used 16 vCPU-minutes."]}}